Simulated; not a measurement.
{"formula": "Sr5Cd3", "space_group": "I4/mcm", "property": "relaxed structure and formation energy", "method": {"name": "r²SCAN", "program": "dft", "known_error": "On alloys and other crystals with few anions or none in our tests, it missed measured formation enthalpies by 0.05 eV per atom and volumes by 1.5% on average. Its competing phases and elements may have used one too. Put on one zero, their energies agreed within 0.13 meV per atom in nine of ten, but about one magnetic run in fifty ended in another state."}, "notes": ["A learned potential took the relaxation's first steps, and DFT finished it. No distortion of lower symmetry was looked for, except any that an order of spins or orbitals brings, so the crystal may be unstable against one.", "The hull is built from a list of measured and predicted phases of these elements, in the same method. Most of those were relaxed by a learned potential and then loosely by DFT, which in a few left the potential's cell as it was.", "The states at the Fermi level are averaged over about 0.1 eV.", "A label such as Sr1 counts that element's sites, in the structure's order.", "The formation energy is relative to fcc Sr (ferromagnetic in r²SCAN, unlike the real metal; the moments lower it by about 8 meV per atom) and hcp Cd.", "r²SCAN can give a metal moments that are too large, or that the real one lacks, and can choose the wrong order."], "structure": {"cell": {"a": 8.737, "c": 16.533}, "sites": [["Sr", "4c", 0, 0, 0], ["Sr", "16l", 0.1699, 0.6699, 0.1472], ["Cd", "4a", 0, 0, 0.25], ["Cd", "8h", 0.3798, 0.8798, 0]], "relaxed_in": "r²SCAN", "before_relaxation": {"source": "a measured one from the Crystallography Open Database", "space_group": "I4/mcm", "cell": {"a": 8.717, "c": 16.601}, "sites": [["Sr", "4c", 0, 0, 0], ["Sr", "16l", 0.1689, 0.6689, 0.1472], ["Cd", "4a", 0, 0, 0.25], ["Cd", "8h", 0.379, 0.879, 0]]}}, "values": {"formation_energy_eV_per_atom": -0.263, "energy_above_hull_meV_per_atom": 3, "cohesive_energy_eV_per_atom": 1.79, "band_gap_eV": 0.0, "states_at_fermi_level_per_eV_per_atom": 0.8, "unenhanced_sommerfeld_coefficient_mJ_per_K2_per_mol_of_atoms": 1.88, "density_g_per_cm3": 4.08, "volume_Å3_per_atom": 39.44, "magnetic_order": "antiferromagnetic", "kind_of_order_is_decided_in_this_method": true, "net_moment_μB_per_formula_unit": 0.0, "dimensions_of_bonding": 3, "is_polar": false, "nearest_neighbours_Å": {"Cd–Cd": 2.97, "Sr–Cd": 3.48}, "neighbours": {"Sr1": "6 Cd (4 at 3.48 and 2 at 4.13 Å) and 8 Sr at 4.06 Å", "Sr2": "5 Cd (2 at 3.54, 1 at 3.56 and 2 at 3.66 Å) and 10 Sr at 3.93 to 4.59 Å", "Cd1": "10 Sr (8 at 3.66 and 2 at 4.13 Å)", "Cd2": "1 Cd at 2.97 Å and 8 Sr (2 at 3.48, 4 at 3.54 and 2 at 3.56 Å)"}, "lowest_mixture_of_other_formulas": [{"formula": "Sr2Cd", "space_group": "I4/mmm", "share_of_atoms": 0.562, "formation_energy_eV_per_atom": -0.241, "structure_is_by_analogy": true}, {"formula": "Sr4Cd3", "space_group": "I4/mmm", "share_of_atoms": 0.438, "formation_energy_eV_per_atom": -0.299, "structure_is_by_analogy": true}], "energy_above_that_mixture_meV_per_atom": 3}, "measured": ["Measured at an unlisted temperature: a = 8.717 Å and c = 16.601 Å (Druska and Böttcher, Zeitschrift für anorganische und allgemeine Chemie 620, 1845, 1994; COD 1527309). The relaxed volume is 0.1% larger. In the measured cell, the relaxed fractional coordinates put every atom within 0.02 Å of its measured place.", "Measured: volume 39.42 Å³/atom (diffraction)."], "notes_on_the_results": {"notes": ["Another structure of this formula, one from OQMD in space group P4/mmm, lies 4 meV per atom below the crystal, which counts as a tie, and its volume is about 2% smaller.", "The relaxed crystal is itself among the listed phases, one from the Materials Project, and the Materials Project or the COD lists a sample in its space group."]}, "run_times": {"relaxation_and_ground_state": ["r²SCAN single point, 2 runs (16 atoms): 18 s (75 k-points, light settings) and 60 s (16 k-points, spin-polarised) on 4 vCPUs (AMD EPYC).", "r²SCAN single point, 10 runs (spin-polarised, light settings): from 24 s (16 atoms, 75 k-points) to 3.3 min (64 atoms, 32 k-points) on 16 vCPUs (AMD EPYC), summing to 14 min.", "r²SCAN relaxation, 5 runs (spin-polarised): from 62 s (16 atoms, 75 k-points, 6 steps) to 2.9 min (32 atoms, 36 k-points, 7 steps) on 16 vCPUs (AMD EPYC), summing to 8.8 min.", "r²SCAN single point with band energies (32 atoms, 64 k-points, bands at 53 k-points, spin-polarised): 3.2 min on 16 vCPUs (AMD EPYC).", "Together these used 7.0 vCPU-hours."]}}